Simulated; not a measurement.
{"formula": "C9H7BrCl3N3", "space_group": "P2_1", "property": "band gap", "method": {"name": "HSE06, without phonons or spin–orbit coupling, but for the values that name the coupling", "program": "dft", "known_error": ""}, "structure": {"cell": {"a": 9.46, "b": 6.7, "c": 9.674, "beta": 110.42}, "sites": [["C", "2a", -0.0066, 0.0025, 0.2613], ["C", "2a", 0.0083, 0.003, 0.4094], ["C", "2a", 0.0419, 0.5041, 0.3783], ["C", "2a", 0.1147, 0.0037, 0.7045], ["C", "2a", 0.1391, 0.0007, 0.2566], ["C", "2a", 0.1558, 0.5041, 0.3038], ["C", "2a", 0.1837, 0, 0.1244], ["C", "2a", 0.2187, 0.0028, 0.6355], ["C", "2a", 0.3872, 0.0037, 0.7145], ["H", "2a", 0.1036, 0.5141, 0.1842], ["H", "2a", 0.2238, 0.3685, 0.3322], ["H", "2a", 0.1488, 0.1386, 0.0618], ["H", "2a", 0.1531, 0.0046, 0.8233], ["H", "2a", 0.1303, 0.8757, 0.0516], ["H", "2a", 0.2339, 0.6283, 0.3441], ["H", "2a", 0.3054, -0.0145, 0.1559], ["N", "2a", 0.0933, 0.5042, 0.5241], ["N", "2a", 0.1646, 0.0019, 0.4851], ["N", "2a", 0.2441, 0.0004, 0.393], ["Br", "2a", 0.1903, 0.5038, 0.895], ["Cl", "2a", 0.4336, 0.0074, 0.9093], ["Cl", "2a", 0.4664, 0.221, 0.6636], ["Cl", "2a", 0.4678, 0.7843, 0.6681]], "relaxed_in": "r²SCAN+rVV10", "starting_structure": "a measured one from the Crystallography Open Database"}, "values": {"band_gap_eV": 3.09, "gap_type": "direct", "valence_top_at": "Γ", "conduction_bottom_at": "Γ", "least_direct_gap_eV": 3.09, "band_gap_with_spin_orbit_eV": 3.09}, "ground_state": {"method": "r²SCAN+rVV10", "program": "dft", "energy_above_hull_meV_per_atom": 326, "band_gap_eV": 2.34, "magnetic_order": "none"}, "notes_on_the_results": {"notes": ["Spin–orbit coupling doesn't change the gap in r²SCAN on this structure, and so is taken not to change HSE06's.", "The remaining notes are on the crystal's structure and ground state.", "Its volume ends 6% smaller than in the measured structure from which it began. The calculation leaves out thermal and zero-point expansion."]}, "run_times": {"this_property": ["HSE06 single point with band energies (46 atoms, 24 k-points, bands at 4 k-points): 38 s on 32 vCPUs (AMD EPYC).", "r²SCAN single point, 2 runs (46 atoms): 7 s (24 k-points) and 19 s (72 k-points) on 16 vCPUs (AMD EPYC).", "r²SCAN single point with band energies, 2 runs (46 atoms, 24 k-points): 17 s (bands at 21 k-points) and 31 s (bands at 69 k-points) on 16 vCPUs (AMD EPYC).", "r²SCAN+SOC single point with band energies (46 atoms, 24 k-points, with a search for the band edges over many further k-points): 2.2 min on 16 vCPUs (AMD EPYC).", "Together these used 75 vCPU-minutes.", "Of these, the runs added for a study of the band edges with spin–orbit coupling (methods run: r²SCAN, r²SCAN+SOC) used 55 vCPU-minutes.", "A calculation may also rest on runs that weren't added for it."]}}